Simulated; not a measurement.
{"formula": "MgGeAs2", "space_group": "I-42d", "property": "second-order optical susceptibility", "method": {"name": "r²SCAN perturbation theory to third order, for the electrons at low frequency with the ions held", "program": "The DFT code, with our own scripts for the figures over directions", "known_error": "In our tests on CdTe, ZnGeP₂, GaAs and ZnO, whose gaps in r²SCAN are under 1.5 eV, the largest entries were 1.2, 1.2, 1.35 and 3.2 times those measured with infrared light (ZnO's by Zu et al., arXiv:2304.14532), and a smaller entry was far rougher."}, "notes": ["The response has local fields but no excitons, and keeps r²SCAN's own gap, which is about 1.2 eV on its k-mesh, though a mesh can miss the band edges.", "d is half of χ⁽²⁾, in Voigt's notation with x, y and z along a, b and c. Symmetry, and Kleinman's at low frequency, gives the entries that aren't listed, and all change sign in the inverted crystal.", "A powder's d is Kurtz and Perry's root mean square over orientations, which ignores phase matching. The largest d is a size, without its sign.", "Miller's ratio is the powder's d over the cube of the mean linear susceptibility.", "The remaining notes are on the crystal's structure and ground state.", "The gap in r²SCAN is typically 20 to 30% too narrow, by our tests."], "caution": "Some of these results are doubtful; see the notes after them.", "values": {"powder_d_pm_per_V": 107, "largest_d_with_pump_and_harmonic_polarised_alike_pm_per_V": 147, "light_polarised_for_that_d": "at θ = 55° from z and φ = 45° from x", "d_pm_per_V": {"d14": 127}, "refractive_indices_for_light_polarised": {"across c": 3.118, "along c": 3.262}, "miller_ratio_pm_per_V": 0.146}, "structure": {"cell": {"a": 5.963, "c": 11.097}, "sites": [["Mg", "4a", 0, 0, 0], ["Ge", "4b", 0, 0, 0.5], ["As", "8d", 0.2753, 0.25, 0.125]], "relaxed_in": "r²SCAN", "starting_structure": "a calculated one from the Materials Project"}, "ground_state": {"method": "r²SCAN", "program": "dft", "energy_above_hull_meV_per_atom": 8, "magnetic_order": "none"}, "notes_on_the_results": {"notes": ["The k-points, the basis and the real-space grids leave an error of up to about 7% of the largest entry of χ⁽²⁾. That is the program's own bound, whose part from the k-points was 2 to 25 times the true error in our tests."]}, "run_times": {"this_property": ["r²SCAN DFPT Raman tensors and χ⁽²⁾ with their ground state (8 atoms, 4×4×4 k-mesh, 640-point k-mesh for the field's response in a reduced basis): 26 min on 16 vCPUs (AMD EPYC)."]}}